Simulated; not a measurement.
{"formula": "HfZrO4", "space_group": "Cmmm", "property": "a dopant's or impurity's charge states, levels and formation energy", "of": {"defect": "interstitial F"}, "series": ["Guests between the atoms in HfZrO4 (Cmmm)", "F between the atoms in different crystals"], "results": {"r²SCAN": {"method": {"name": "r²SCAN supercell at one k-point, searched from several starting structures in PBEsol, corrected for its size, and set against HSE06's band edges, with the energies of the states that are stable or nearly so from a larger supercell of 144 atoms", "program": "VASP 6.6.1 for the supercells and the alignment of the band edges, and our DFT code for the host's permittivities, gap in HSE06 and competing phases, with our own scripts for the search, the relaxations and the size correction", "known_error": "As it's run here, against 10 measured levels of interstitials (all in Si or Ge), this method was 0.08 eV off on average, or 7% of the gap (18% at worst), where guessing mid-gap is 27% off. Any that it didn't find in the gap (2) count as at its edge. That passed our mark. The tests of the method as it's run here weren't blind: the calculation, and our rules for which values count, were refined after results on those cases had been seen, though nothing was fitted to them. Formation energies were checked only for 8 interstitial 3d metals in Si, and were 0.43 eV (16%) from measured ones on average, and mostly too low.", "formation_energies": "They are VASP's, all raised by 0.06 eV, which is our DFT code's difference from it on single points at a charge of −1, each with its own elements. That is because VASP's PAW files here are lighter."}, "values": {"host_band_gap_in_HSE06_eV": 5.3, "stable_charges": [1, -1], "transition_levels": [{"charges": "+1/-1", "above_valence_band_eV": 1.81, "below_conduction_band_eV": 3.49}], "formation_energy_with_fermi_level_at_valence_band_top_eV": {"+1": 0.5, "-1": 4.12}, "formation_energy_with_fermi_level_in_mid_gap_eV": 1.47, "growth_for_these_energies": {"favours_the_defect": "most", "chemical_potentials_from_elements_at_0_K_eV": {"F": -2.81}, "in_equilibrium_with": ["the phases into which the crystal would decompose, in its place", "O₂ gas at 1000 K and 1 bar", "solid ZrO₂ from the Materials Project", "solid ZrF₄ from the Materials Project"]}, "further_charges_may_be_stable": true}, "bader_charges": {"method": "Bader's partition of r²SCAN's density in our DFT code, on VASP's structures and spins, in units of e. They are usually much smaller than formal charges.", "by_the_cell's_charge": {"+1": {"guest": -0.82, "nearest_neighbours": [{"element": "Hf", "count": 2, "mean_charge": 2.74, "in_the_perfect_crystal": 2.75}, {"element": "Zr", "count": 1, "mean_charge": 2.71, "in_the_perfect_crystal": 2.72}, {"element": "O", "count": 2, "mean_charge": -1.04, "in_the_perfect_crystal": -1.37}]}, "−1": {"guest": -0.79, "nearest_neighbours": [{"element": "Hf", "count": 1, "mean_charge": 2.76, "in_the_perfect_crystal": 2.75}, {"element": "Zr", "count": 2, "mean_charge": 2.7, "in_the_perfect_crystal": 2.72}, {"element": "O", "count": 4, "mean_charge": -1.34, "in_the_perfect_crystal": -1.37}]}}}, "second_code": {"method": "Our DFT code repeated the stable states in r²SCAN as single points on VASP's structures and spins, with its own PAW files and its own energies of the elements. It then searched each for a lower electronic state, with the spin free and the atoms held. The structures, the band edges, any change in a larger supercell and any hydrogen-like estimate are taken from the first calculation, so those aren't checked.", "levels_above_valence_band": {"(+1/−1)": {"VASP_eV": 1.81, "dft_eV": 1.84, "difference_as_percent_of_the_gap": 0.6}}, "formation_energy_from_the_elements_in_mid_gap": {"VASP_eV": -1.39, "dft_eV": -1.33, "difference_as_percent": 4.0}, "search_by_charge": {"+1": "It found no state more than 0.05 eV lower.", "−1": "It found no state more than 0.05 eV lower."}}}, "HSE06": {"method": {"name": "HSE06 supercell at one k-point, with the atoms relaxed from where r²SCAN left them after a search in PBEsol, and corrected for its size, with r²SCAN's changes of energy in a larger supercell of 144 atoms", "program": "Our DFT code, after the semilocal runs in VASP 6.6.1, with our own scripts for the search, the relaxations and the size correction", "known_error": "As it's run here, against 9 measured levels of interstitials (all in Si or Ge), this method was 0.13 eV off on average, or 12% of the gap (28% at worst), where guessing mid-gap is 26% off. Any that it didn't find in the gap (2) count as at its edge. That missed our pass mark, since it lacked over a fifth of the levels. It gave no value for 1 more. The tests of the method as it's run here weren't blind: the calculation, and our rules for which values count, were refined after results on those cases had been seen, though nothing was fitted to them."}, "values": {"host_band_gap_eV": 5.36, "stable_charges": [1, -1], "transition_levels": [{"charges": "+1/-1", "above_valence_band_eV": 2.0, "below_conduction_band_eV": 3.36}], "further_charges_may_be_stable": true}}, "DD-RSH-CAM": {"method": {"name": "DD-RSH-CAM supercell at one k-point, with the atoms relaxed from where r²SCAN left them after a search in PBEsol, and corrected for its size, with r²SCAN's changes of energy in a larger supercell of 144 atoms", "program": "Our DFT code, after the semilocal runs in VASP 6.6.1, with our own scripts for the search, the relaxations and the size correction", "known_error": "As it's run here, against 9 measured levels of interstitials (all in Si or Ge), this method was 0.23 eV off on average, or 20% of the gap (54% at worst), and mostly too high, where guessing mid-gap is 26% off. Any that it didn't find in the gap (2) count as at its edge. That missed our pass mark, since it lacked over a fifth of the levels. It gave no value for 1 more. The tests of the method as it's run here weren't blind: the calculation, and our rules for which values count, were refined after results on those cases had been seen, though nothing was fitted to them."}, "values": {"host_band_gap_eV": 6.52, "stable_charges": [1, -1], "transition_levels": [{"charges": "+1/-1", "above_valence_band_eV": 2.85, "below_conduction_band_eV": 3.67}], "further_charges_may_be_stable": true}}}, "agreement": "The functionals r²SCAN, HSE06 and DD-RSH-CAM agree that this defect can turn positive (a donor level) or negative (an acceptor level), and that it is stable at a charge of +1 and −1. A level counts here however deep it is, and needn't dope the crystal. Further charges may be stable in each. The one level that can be compared is (+1/−1): r²SCAN, HSE06 and DD-RSH-CAM put it 34%, 37% and 44% of the way up their gaps, and differ by 10% of the gap. These results aren't independent: the hybrids start from r²SCAN's structures and spins, or from each other's, and try no other charge, and r²SCAN takes HSE06's band edges.", "formation_energy_from_the_elements_in_mid_gap": {"about": "The guest comes from its element at 0 K, and any atom that it replaces returns to its own, so no compound limits their chemical potentials. The Fermi level is in the middle of HSE06's gap, and each method has its own lowest charge there. The elements have r²SCAN's structures and magnetic orders in each method, but for weak moments and moves worth under 0.05 eV, and any change that r²SCAN found in a larger supercell is added in each. Unless it's noted otherwise, the r²SCAN and rev-vdW-DF2 values are VASP's, shifted by our DFT code's difference from it on single points in r²SCAN. The HSE06 value comes from the same code and supercells as its levels, with no dispersion forces. The rev-vdW-DF2 value comes from single points in VASP on r²SCAN's structures and spins, at each charge within 0.5 eV of the lowest in r²SCAN. HSE06's and rev-vdW-DF2's formation energies haven't been checked against measurements.", "r²SCAN": {"program": "VASP, shifted towards our DFT code", "charge": -1, "energy_eV": -1.33}, "HSE06": {"program": "our DFT code", "charge": -1, "energy_eV": -0.92, "by_charge_with_fermi_level_at_valence_band_top_eV": {"+1": -2.23, "−1": 1.76}}, "rev-vdW-DF2": {"program": "VASP, shifted towards our DFT code", "charge": -1, "energy_eV": -1.43}, "agreement": {"on_the_sign": "they agree", "spread_eV": 0.51, "spread_as_percent_of_the_mean_size": 42}}, "explaining_quantities": {"about": "These are for the first supercell, and the charges that came out stable, except those whose energy is only an estimate. Each functional relaxes from the last one's structure, and stops once it's predicted to gain under 8 meV more (16 in r²SCAN, after its first step), so distances may be a few hundredths of an Å off its own minimum, or still the last one's. One k-point can split bonds that should be equal, by as much as 6% for a soft centre in a narrow gap, and so a splitting of that size doesn't show a real distortion. A guest's move off its site may be false too. Orbitals are Kohn–Sham ones at the supercell's one k-point, which misses the band edges, and count from that functional's own valence-band top with no correction for the cell's charge, so they aren't transition levels. The nearest atoms needn't all be bonded.", "host_band_edges_on_r²SCAN's_structure_with_the_mean_potentials_aligned": {"r²SCAN": {"valence_band_top_eV": 0.0, "conduction_band_bottom_eV": 4.17}, "HSE06": {"valence_band_top_eV": -0.7, "conduction_band_bottom_eV": 4.59}}, "host_static_permittivity_in_r²SCAN_principal_values": [27.3, 30.3, 32.2], "r²SCAN": {"moments_and_shares": "within VASP's atomic spheres", "by_charge": {"+1": {"no_atom_moved_in_this_functional": true, "nearest_atoms_Å": {"Hf": [2.2, 2.29], "Zr": [2.26], "O": [2.59, 2.64]}, "largest_move_of_a_host_atom_Å": 2.4, "the_cell's_moment_μB": 0, "highest_filled_orbital": {"eV": -0.18, "percent_on_the_guest": 0}, "lowest_empty_orbital": {"eV": 4.33, "percent_on_the_guest": 0}}, "-1": {"no_atom_moved_in_this_functional": true, "nearest_atoms_Å": {"Hf": [2.16], "O": [2.22, 2.3, 2.32, 2.44], "Zr": [2.28, 2.31]}, "largest_move_of_a_host_atom_Å": 0.79, "the_cell's_moment_μB": 0, "highest_filled_orbital": {"eV": -0.08, "percent_on_the_guest": 4}, "lowest_empty_orbital": {"eV": 4.3, "percent_on_the_guest": 1}}}}, "HSE06": {"moments_and_shares": "Hirshfeld's and Voronoi's, in our DFT code", "by_charge": {"+1": {"nearest_atoms_Å": {"Hf": [2.22, 2.29], "Zr": [2.24], "O": [2.58, 2.66]}, "largest_move_of_a_host_atom_Å": 2.39, "the_cell's_moment_μB": 0, "highest_filled_orbital": {"eV": -0.19, "percent_on_the_guest": 0}, "lowest_empty_orbital": {"eV": 5.52, "percent_on_the_guest": 1}}, "-1": {"nearest_atoms_Å": {"Hf": [2.17], "O": [2.2, 2.3, 2.31, 2.45], "Zr": [2.29, 2.31]}, "largest_move_of_a_host_atom_Å": 0.78, "the_cell's_moment_μB": 0, "highest_filled_orbital": {"eV": -0.09, "percent_on_the_guest": 4}, "lowest_empty_orbital": {"eV": 5.48, "percent_on_the_guest": 1}}}}, "DD-RSH-CAM": {"moments_and_shares": "Hirshfeld's and Voronoi's, in our DFT code", "by_charge": {"+1": {"nearest_atoms_Å": {"Hf": [2.2, 2.29], "Zr": [2.25], "O": [2.56, 2.65]}, "largest_move_of_a_host_atom_Å": 2.38, "the_cell's_moment_μB": 0, "highest_filled_orbital": {"eV": -0.19, "percent_on_the_guest": 0}, "lowest_empty_orbital": {"eV": 6.69, "percent_on_the_guest": 1}}, "-1": {"nearest_atoms_Å": {"Hf": [2.14], "O": [2.19, 2.28, 2.29, 2.44], "Zr": [2.28, 2.3]}, "largest_move_of_a_host_atom_Å": 0.76, "the_cell's_moment_μB": 0, "highest_filled_orbital": {"eV": -0.11, "percent_on_the_guest": 2}, "lowest_empty_orbital": {"eV": 6.65, "percent_on_the_guest": 1}}}}}, "structure": {"host": {"relaxed_in": "r²SCAN", "relaxed_by": "our DFT code", "cell": {"a": 6.855, "b": 6.871, "c": 3.238}, "sites": [["Hf", "2a", 0, 0, 0], ["Zr", "2c", 0.5, 0, 0.5], ["O", "4g", 0.3043, 0, 0], ["O", "4j", 0, 0.1935, 0.5]], "starting_structure": "a calculated one from the Materials Project"}, "defect_in_r²SCAN": {"supercell_vectors_Å": [[6.855, -6.871, 0.0], [-6.855, -6.871, 0.0], [0.0, 0.0, -9.715]], "the_16_nearest_atoms_from_the_guest_by_charge_Å": {"+1": [["Hf", -0.14, 1.47, 1.64], ["Zr", -0.18, -2.25, -0.06], ["Hf", -0.11, 1.46, -1.76], ["O", -2.09, 0.61, -1.4], ["O", -0.18, 2.63, -0.07], ["O", 1.91, 1.37, 1.55], ["O", 1.14, -2.07, 1.56], ["O", 1.91, 1.35, -1.67], ["O", 1.14, -2.05, -1.66], ["O", -1.54, -2.06, 1.52], ["O", -2.22, 1.35, 1.53], ["O", -1.53, -2.06, -1.65], ["O", -0.18, 0.05, 3.15], ["O", -0.16, 0.05, -3.29], ["O", 3.26, -0.76, -0.07], ["Zr", 3.29, 1.35, -0.06]], "-1": [["Hf", 0.98, -1.92, -0.02], ["O", -0.32, 2.2, -0.04], ["Zr", 0.96, 1.36, 1.56], ["O", 1.29, -0.75, 1.75], ["Zr", 0.94, 1.37, -1.61], ["O", 1.25, -0.74, -1.81], ["O", -1.1, -2.18, -0.03], ["O", 2.36, 1.4, -0.03], ["Hf", -2.34, 1.51, -0.03], ["O", -2.33, 0.11, 1.54], ["O", -2.32, 0.11, -1.6], ["O", -0.34, 1.39, 3.19], ["Zr", -2.45, -2.03, 1.58], ["O", -0.34, 1.4, -3.25], ["Zr", -2.44, -2.03, -1.64], ["O", 3.08, -2.03, -0.04]]}}}, "notes": {"on all the methods": ["Charges from +1 to −1 were calculated, in a supercell of 72 atoms whose images lie 9.7 Å apart. There, at one mean-value k-point, away from Γ, VASP relaxed 46 defect structures with PBEsol, and then, with r²SCAN, the best at each charge that the defect held. A relaxation stops, often at its first step in the second functional, once it is predicted to gain under 4 meV more in the first or 8 meV in the second (16 after its first step), and that gain is counted. One that runs out of steps may have up to 50 meV left. The size correction (after Kumagai and Oba) uses a static permittivity of 27 to 32 by axis. Of the structures in PBEsol, 24 began from random places, at charges of +1 and −1. Where PBEsol left other forms near the best there, the lowest few were relaxed in r²SCAN too. Last, four in PBEsol began from the best structure of a nearby charge. That stage found no clearly lower state that is counted.", "The search didn't go past a charge of +1, at which two O are bonded to each other. Such a state can often take a further hole, so a higher charge may be stable.", "Only its likeliest places and some random ones were calculated, so a lower one may have been missed.", "A guest that takes a host atom's site, and leaves that atom between the others, can count as this defect too, but the search often misses such forms. The values aren't compared with those of the two as separate defects, which may cost less.", "At a charge of +1 it has in effect taken one O's site in the first supercell, so the atom without a site is the host's.", "Only the nearest neighbours are listed, so longer bonds may be left out.", "Every value leaves out spin–orbit coupling, which in r²SCAN hardly changes the host's gap.", "The host was relaxed with its symmetry kept. On a coarser k-mesh that both codes took, VASP's gap with the supercell's PAW files differs from our DFT code's in HSE06 by −0.014 eV (−0.3%), and in DD-RSH-CAM by −0.007 eV (−0.1%).", "DD-RSH-CAM's share of exact exchange comes from the electronic permittivity in r²SCAN, and wasn't made self-consistent. Fitted to the screening in the random-phase approximation on r²SCAN's bands, its inverse range is 1.44 Å⁻¹.", "The search can still miss a lower structure. In 91 settled defects of a random sample, twelve further random starting structures at each charge that they held lowered the least energy at some Fermi level by over 0.1 eV in 11, in r²SCAN's first supercell. The median of those falls was 0.4 eV (17% of the gap), and the largest 1.9 eV. Counting unstable charges too, 27 of 424 states fell by over 0.1 eV. This record's values include no such further random structures.", "To scale any error here, 0.1 eV is 1.9% of this crystal's gap in HSE06. The tests and other runs of ours that the methods' notes cite mostly used earlier builds of the programs."], "on r²SCAN": ["Aligned by the mean electrostatic potential, HSE06's valence-band top lies 0.70 eV below r²SCAN's, and its conduction-band bottom 0.42 eV above r²SCAN's, whose gap is 4.17 eV with the supercell's settings. Unless it is said below, a deep level stays put while those edges move, so its depth changes by that edge's shift.", "With r²SCAN, VASP also relaxed the states that are stable or nearly so in a larger supercell, of 144 atoms whose images lie 13.7 Å apart, and corrected them likewise. That changed their energies by −0.01 eV at +1, 0.00 eV at 0, 0.00 eV at 0 with the hole trapped and 0.00 eV at −1. The results include those changes, while the structures and the relaxation that follows a capture are the first cell's. Any other charge takes the change of the nearest one that was repeated without a trapped carrier. Counting from the valence-band top, the first cell alone gave (+1/−1) at 1.81 eV.", "The level (+1/−1) takes more than one electron at once (negative U), and there the charge 0 lies 0.48 eV higher with its hole self-trapped (and its self-interaction taken out).", "At a charge of −1, it has 1 Hf at 2.16 Å, 4 O at 2.22 to 2.44 Å and 2 Zr at 2.28 to 2.31 Å, and one O atom has moved 0.8 Å away from it. At a charge of +1, it has 2 Hf at 2.20 to 2.29 Å, 1 Zr at 2.26 Å and 2 O at 2.59 to 2.64 Å, and one O atom has moved 2.4 Å away from it, and two O have formed a bond of 1.49 Å.", "These energies put the crystal 53 meV per atom above its competing phases of other formulas, so it is taken as level with them, which narrows the chemical potentials' range or fixes them. From its element at 0 K, whatever else that would form, it costs 2.81 eV less.", "The following capture's numbers are only for information, and aren't settled, since one of its two states is never stable. At a charge of 0 the defect can capture an electron from the conduction-band bottom, which frees 3.97 eV. The atoms then move, by 7.6 amu^½ Å in mass-weighted distance, and give 1.72 eV to phonons, so the emission peaks at 2.25 eV. Of that relaxation, 0.38 eV is the correction for the cell's size, mostly for the ions' polarisation beyond it. The motion and its forces are only those within the cell. By the forces that set off that motion, the phonons' mean energy is 56 meV, and so the Huang–Rhys factor is 31. That makes the band 0.73 eV wide at half its height in the cold, and 0.82 eV at 300 K. The two states' parabolas cross 0.74 eV up, which is the classical barrier to capture without light. Any error in HSE06's gap passes into these energies. This capture is at the level (0/−1), 1.33 eV above the valence-band top and 3.97 eV below the conduction-band bottom. That isn't among the levels above, since the state at a charge of 0 misses being stable by 0.48 eV where it comes nearest. In that state the hole traps itself. 63% of its orbital is on one O, with 20% on one F nearby. The O's 2 bonds to Hf, of 2.00 to 2.15 Å, lengthen by 0.16 Å, and its bond to Zr, of 2.15 Å, lengthens by 0.10 Å. The O moves 0.37 Å relative to those neighbours. Farther out, one F at 2.30 Å moves most, by 1.12 Å.", "With the Fermi level at the valence-band top, the formation energy is 2.79 eV at a charge of 0. By these runs that charge is never stable.", "F₂ and O₂ are taken as no richer than at 1000 K and 1 bar, and all else is at 0 K. With the Fermi level less than 1.18 eV below the conduction-band bottom its energy is below zero, so it would form until it had pushed the Fermi level back. No growth is in equilibrium with so unstable a crystal. ", "HSE06 often makes so wide a gap too narrow, by a few tenths of an eV or, in the widest, by over 2 eV, so levels may lie further from one edge or both than is given, and one just inside the true gap may be missed. The edges' error also passes into the formation energies of charged states, and of those with a shallow or localised carrier.", "The chemical potentials rest on energies at 0 K in r²SCAN, by our DFT code, of the elements, the host and any competing phases, each relaxed within its symmetry and searched for lower magnetic states in small cells. Those phases were picked from lists of known and predicted crystals by earlier calculations and learned potentials' estimates, so one may have been missed. Unmeasured cells that seem to be only the host with a little of the guest weren't counted.", "Between the charges +1 and −1 this F's Bader charge changes by only 0.03 e, so the carriers that make that difference probably lie mostly on the host's atoms."], "on HSE06": ["Our DFT code then relaxed the perfect cell and four of the defect's structures in HSE06, on the same lattice. The perfect cell's atoms moved by up to 0.01 Å, which gained 0.09 eV, and the defect's structures were given the same moves beforehand. The valence-band top and the gap of 5.36 eV are HSE06's by our DFT code for the crystal's own cell, whose atoms were relaxed likewise, but on a k-mesh and with its symmetry kept. That widened the gap by 0.06 eV.", "At each structure's end our DFT code searched for a lower electronic state, with the net spin free. The atoms were held in that search, so it can miss a state that is lower only once they have moved. For the states that count it found none more than 0.03 eV lower.", "With r²SCAN, VASP also relaxed the states that are stable or nearly so in a larger supercell, of 144 atoms whose images lie 13.7 Å apart, and corrected them likewise. That changed their energies by −0.01 eV at +1, 0.00 eV at 0 and 0.00 eV at −1. HSE06 wasn't run in that cell, and its energies at those charges are given the same changes. Any other charge takes the change of the nearest one that was repeated without a trapped carrier. Where its own hole is spread and not trapped, that state takes the change of the one without it.", "As the Fermi level rises through the gap, the defect's charge goes from +1 to −1. (+1/−1) lies 2.00 eV above the valence-band top and 3.36 eV below the conduction-band bottom. It takes more than one electron at once (negative U), and there the charge 0 lies 0.76 eV higher.", "Counting from the valence-band top, the study from r²SCAN's energies, in HSE06's gap of 5.30 eV on r²SCAN's structure, has (+1/−1) at 1.81 eV.", "At a charge of −1, it has 1 Hf at 2.17 Å, 4 O at 2.20 to 2.45 Å and 2 Zr at 2.29 to 2.31 Å, and one O atom has moved 0.8 Å away from it. At a charge of +1, it has 2 Hf at 2.22 to 2.29 Å, 1 Zr at 2.24 Å and 2 O at 2.58 to 2.66 Å, and one O atom has moved 2.4 Å away from it, and two O have formed a bond of 1.46 Å.", "The defect's own relaxation in HSE06 gained 0.03 eV at +1, 0.02 eV at 0 and 0.01 eV at −1.", "HSE06 often makes so wide a gap too narrow, by a few tenths of an eV or, in the widest, by over 2 eV, so levels may lie further from one edge or both than is given, and one just inside the true gap may be missed."], "on DD-RSH-CAM": ["Our DFT code then relaxed the perfect cell and four of the defect's structures in DD-RSH-CAM, on the same lattice. The perfect cell's atoms moved by up to 0.02 Å, which gained 0.13 eV, and the defect's structures were given the same moves beforehand. The valence-band top and the gap of 6.52 eV are DD-RSH-CAM's by our DFT code for the crystal's own cell, whose atoms were relaxed likewise, but on a k-mesh and with its symmetry kept. That widened the gap by 0.09 eV. DD-RSH-CAM's share of exact exchange falls from 100% at short range to 22% at long range, which is the inverse of the crystal's electronic permittivity, and is half way between at 0.3 Å. Where a band edge is made of d levels whose shell isn't full, DD-RSH-CAM's gap can be far too wide: by 1 to 3 eV in the monoxides from MnO to NiO (Liu et al., 2020, J. Phys.: Condens. Matter 32, 015502). In our tests it is 0.7 eV too wide in TiO₂, whose shell is empty, and in LiCoO₂, whose cobalt has no moment, it is 6.5 eV where HSE06 gives 4.2.", "At each structure's end our DFT code searched for a lower electronic state, with the net spin free. The atoms were held in that search, so it can miss a state that is lower only once they have moved. For the states that count it found none more than 0.03 eV lower.", "With r²SCAN, VASP also relaxed the states that are stable or nearly so in a larger supercell, of 144 atoms whose images lie 13.7 Å apart, and corrected them likewise. That changed their energies by −0.01 eV at +1, 0.00 eV at 0 and 0.00 eV at −1. DD-RSH-CAM wasn't run in that cell, and its energies at those charges are given the same changes. Any other charge takes the change of the nearest one that was repeated without a trapped carrier. Where its own hole is spread and not trapped, that state takes the change of the one without it.", "As the Fermi level rises through the gap, the defect's charge goes from +1 to −1. (+1/−1) lies 2.85 eV above the valence-band top and 3.67 eV below the conduction-band bottom. It takes more than one electron at once (negative U), and there the charge 0 lies 0.67 eV higher.", "Counting from the valence-band top, the study from r²SCAN's energies, in HSE06's gap of 5.3 eV, has (+1/−1) at 1.81 eV. That puts (+1/−1) 3.49 eV below HSE06's conduction-band bottom.", "At a charge of −1, it has 1 Hf at 2.14 Å, 4 O at 2.19 to 2.44 Å and 2 Zr at 2.29 Å, and one O atom has moved 0.8 Å away from it. At a charge of +1, it has 2 Hf at 2.20 to 2.29 Å, 1 Zr at 2.25 Å and 2 O at 2.56 to 2.65 Å, and one O atom has moved 2.4 Å away from it, and two O have formed a bond of 1.43 Å.", "The defect's own relaxation in DD-RSH-CAM gained 0.07 eV at +1, 0.05 eV at 0 and 0.03 eV at −1."]}, "run_times": ["HSE06 single point, with a search for lower states, in our DFT code (72 atoms): 1,116 s on 8 vCPUs (Intel Xeon).", "HSE06 relaxation, with a search for lower states, in our DFT code, 5 runs (72 to 73 atoms): 586 to 1,345 s each on 8 vCPUs (AMD EPYC, Intel Xeon).", "HSE06 band edges of the host in our DFT code (6 atoms): 9 s on 16 vCPUs (AMD EPYC).", "HSE06 relaxation of the host's own cell in our DFT code (6 atoms): 38 s on 8 vCPUs (Intel Xeon).", "HSE06 band edges of the host in our DFT code (6 atoms): 15 s on 8 vCPUs (AMD EPYC).", "DD-RSH-CAM single point, with a search for lower states, in our DFT code (72 atoms): 1,884 s on 8 vCPUs (Intel Xeon).", "DD-RSH-CAM relaxation, with a search for lower states, in our DFT code, 5 runs (72 to 73 atoms): 1,367 to 1,647 s each on 8 vCPUs (AMD EPYC, Intel Xeon).", "DD-RSH-CAM band edges of the host in our DFT code (6 atoms): 15 s on 16 vCPUs (AMD EPYC).", "DD-RSH-CAM relaxation of the host's own cell in our DFT code (6 atoms): 37 s on 8 vCPUs (AMD EPYC).", "DD-RSH-CAM band edges of the host in our DFT code (6 atoms): 45 s on 8 vCPUs (Intel Xeon).", "HSE06 single point of a reference in our DFT code (2 atoms): 5 s on 8 vCPUs (AMD EPYC).", "r²SCAN single point, with a search for lower states, in our DFT code, 3 runs (72 to 73 atoms): 41 to 147 s each on 8 vCPUs (AMD EPYC, Intel Xeon).", "r²SCAN single point of a reference in our DFT code (2 atoms): 5 s on 8 vCPUs (AMD EPYC)."]}